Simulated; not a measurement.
{"fragment": "SiH3SiH2SiH2", "formula": "Si3H7", "covered_by": "Br*, 12 in the cell, or 7.9 a nm²", "face": "TaSi₂(10-12)", "about": "Part of a network of reactions for the thermal atomic layer deposition of TaSi2 on itself. The slab was cut from the crystal at rev-vdW-DF2's lattice (a = 4.800, c = 6.586 Å), and is 7.6 Å thick, with its lowest 52% of atoms held and Si outermost. In rev-vdW-DF2 it had the lowest surface energy of 24 endings of 6 low-index faces that aren't polar, each in its smallest cell, at chemical potentials midway between those of the film's equilibria with its two neighbouring solids. In rev-vdW-DF2's tests of this slab with Cl, CO and an adatom, a finer k-mesh than the energies' moved an energy of adsorption by up to 0.009 eV (0.6%), a wider cell (where the site was the same) by 0.01 eV (0.7%), and more held layers by 0.06 eV (3.8%), where the percentages are of those energies' mean size.", "method": "Plane-wave PAW DFT in our DFT code. rev-vdW-DF2 made the structures and vibrations, from starts that learned potentials proposed, and r²SCAN+rVV10, optB88-vdW and RPBE are single points on those structures. optB88-vdW is close kin to rev-vdW-DF2, so their agreement shows little. RPBE has no dispersion, so it binds large fragments too weakly, to the slab and to each other. A star marks what is adsorbed. Energies are electronic, with no zero-point energy unless they say so. PET-MAD ran with D3 dispersion. The slab is Ta27Si60, with its lowest 45 atoms held, in a cell of 1.53 nm² by 27.5 Å, with a dipole correction. Its k-mesh is 2×2 shifted for structures and 3×3 shifted for energies, which are extrapolated from a Gaussian smearing of 0.2 eV. Each energy had a search for lower electronic states. rev-vdW-DF2's also tested for a magnet, and the other methods have spin only where it found one. In a bond or a structure the slab's atoms are marked (s) and the layer's (l), and z is from the slab's highest atom under the layer alone. Atoms count as bonded within 1.22 times the sum of their covalent radii plus 0.1 Å, and hollows of different stacking aren't told apart. Wavenumbers are with the slab held still, so by the reduced mass the stretch of a bond to one of its atoms is too low, by up to about half where that atom is much the lighter. The layer is held still too, so the stretch of a heavy atom's bond to one of its light atoms can be several times too low. The layer's copies are spectators, and whatever the equation names is added to them. Every structure has that same count, which stay whole on the slab but are arranged anew, and its energy is taken against the layer alone, as its own search arranged it, which needn't be the lowest way. What is added can squeeze the spectators into the rest of a small cell, which can cost more than on a wide face at this coverage. Only a metal atom that is added, bare or in a complex, may bond to spectators, and not if one of its ligands is their like. Any other bond to one counts as another species, and so as another step. Whether such a layer would form, or last at a process's temperature, isn't tested here.", "the_layer_alone_in_rev-vdW-DF2": {"copies_by_their_bonds": {"Br to 1 Si and 1 Ta": 6, "Br to 1 Si": 5, "Br to 1 Ta": 1}, "it_rebuilds_the_face": "It moves atoms of the slab by up to about 1.4 Å."}, "known_errors": ["Against 9 binding energies of H, O and small molecules on Ru, Rh and Ir, derived from measurements, the mean absolute error was 0.33 eV (29% of the mean size) in rev-vdW-DF2, 0.49 (43%) in r²SCAN+rVV10, 0.33 (29%) in optB88-vdW and 0.29 (25%) in RPBE. In rev-vdW-DF2, all of them were too strong. RPBE's error is mostly that of NH₃ and two alkanes, which it binds too weakly or not at all. In rev-vdW-DF2, 7 differences between them of over 0.2 eV (0.61 on average) were 25% off, and 100% had the right sign. So rev-vdW-DF2 missed our pass mark (0.2 eV and 25%, with differences under 50% off and 85% right in sign). Trends between faces are barely tested. No measured case had a halogen, a precursor or a large ligand, or was on Mo or a compound.", "That check is of clean faces. Among spectators only two values were checked, water's binding among O on Ru and CO's barrier to burning among O on Rh (with 0.44 of a layer, against the measured 0.5), and the mean absolute error was 0.18 eV (20% of the mean size) in rev-vdW-DF2, 0.33 (37%) in r²SCAN+rVV10, 0.18 (21%) in optB88-vdW and 0.27 (30%) in RPBE. These are too few for a pass.", "A lower arrangement may exist. A fragment that is no step's reactant has seldom had such a start.", "Of 161 random states and tops on covered faces, a search twice as long from another seed found one lower by over 0.1 eV for 29 (18%), by 1.12 eV at most, and only a higher one for 25. It found one for 1 of the 2 that had none.", "In 14 random cases with no spin in the narrower cells, VASP's r²SCAN+rVV10 gave the saddles' heights over their two ends within 0.008 eV of this program's on average (1.0% of their mean size), and 0.04 eV at worst."], "search": "The learned potential PET-MAD relaxed 118 starts, and then 96 changes to the lowest. Some were set aside, as a spectator rose out of contact with the slab (35 starts); one of the slab's atoms left its site (18 starts); it bonded to a spectator (12 starts); it broke up (4 starts). Another learned potential relaxed the lowest again. DFT relaxed 4 of the proposed structures.", "reaction": "3 SiH4(g) → SiH3SiH2SiH2* + 2.5 H2(g)", "its_energy_eV": {"covered": {"rev-vdW-DF2": -0.02, "r²SCAN+rVV10": 0.02, "optB88-vdW": -0.03, "RPBE": 1.34, "range": "1.37 eV, 389% of their mean size (0.05 eV without RPBE)", "signs": "too near zero to tell"}, "clean": {"rev-vdW-DF2": -1.63, "r²SCAN+rVV10": -1.74, "optB88-vdW": -1.34, "RPBE": -0.37}}, "rise_from_the_clean_face_eV": {"rev-vdW-DF2": 1.62, "r²SCAN+rVV10": 1.76, "optB88-vdW": 1.3, "RPBE": 1.71, "range": "0.46 eV, 29% of their mean size (0.46 eV without RPBE)", "signs": "agree"}, "in_rev-vdW-DF2": {"bonded": "Si to 1 Si and 1 Ta; H to 1 Ta", "bonded_on_the_clean_face": "Si to 1 Si and 1 Ta; H to 1 Ta (×3); Si to 1 Si and 2 Ta", "bonds_to_the_slab_Å": {"Si1–Si(s)": [2.3], "Si1–Ta(s)": [2.92], "H2–Ta(s)": [2.0]}, "own_bonds_Å": {"Si1–H2": 1.61, "Si1–H3": 1.49, "Si1–Si4": 2.35, "Si4–H5": 1.5, "Si4–H6": 1.49, "Si4–Si7": 2.35, "Si7–H8": 1.49, "Si7–H9": 1.49, "Si7–H10": 1.49}, "bader_charge_e": 0.04, "bader_charges_e": {"Si1": 1.04, "Si4": 1.37, "Si7": 2.03}, "work_function_eV": {"the_layer_alone": 5.26, "with_it": 4.91}, "wavenumbers_cm-1": "41 53 78 88 143 159 189 259 331 400 457 488 503 521 626 663 716 754 836 892 913 917 1163 1466 2126 2150 2156 2159 2165 2177", "to_the_nearest_spectators_Å": ["H10–Br(l) 3.25", "Si1–Br(l) 3.42", "H2–Br(l) 3.54"], "structure_Å": "Si1 0.00 0.00 1.60; H2 1.12 0.98 0.97; H3 0.69 -1.31 1.78; Si4 -0.38 0.79 3.78; H5 0.78 0.24 4.54; H6 -0.36 2.28 3.88; Si7 -2.37 -0.13 4.63; H8 -2.33 -0.03 6.12; H9 -2.46 -1.57 4.23; H10 -3.55 0.61 4.12; Ta(s) 1.08 0.73 -1.01; Si(s) -1.31 -0.40 -0.25; Br(l) -4.87 2.95 2.26; Br(l) -1.21 3.17 1.18; Br(l) 2.70 4.11 1.47"}, "doubts": ["Some of these results are doubtful; see the notes after them."], "notes_on_the_results": {"doubts": ["SiH3SiH2SiH2*, with the layer, moves an atom of the slab by about 1.97 Å, so it doesn't simply lie on the face as that was cut.", "In rev-vdW-DF2 1 of 4 starts of SiH3SiH2SiH2* on the clean face didn't stay as they were. The lowest of those became SiH3SiHSiH* + 2 H*, 0.05 eV above the given state, which may be short-lived."]}, "run_times": ["a search for a fragment's layers with the learned potential PET-MAD (109 atoms): 3,110 s on 16 vCPUs (AMD EPYC).", "anneals by molecular dynamics, and relaxations with a learned potential, and not DFT (99 atoms): 97 s on one shared H100.", "relaxations with a learned potential, and not DFT, 2 runs (99 to 109 atoms): 2 s each on one shared H100.", "rev-vdW-DF2 relaxation of a slab in our DFT code, 9 runs (99 to 109 atoms): 101 to 565 s each on 16 vCPUs (AMD EPYC, Intel Xeon).", "rev-vdW-DF2 single point on a slab in our DFT code, with a search for lower electronic states, 4 runs (99 to 109 atoms): 35 to 664 s each on 16 vCPUs (AMD EPYC, Intel Xeon).", "a search for a fragment's poses with the learned potential PET-MAD (97 atoms): 766 s on 16 vCPUs (AMD EPYC).", "a search for a fragment's poses among spectators with the learned potential PET-MAD (109 atoms): 1,013 s on 16 vCPUs (Intel Xeon).", "r²SCAN+rVV10 single point on a slab in our DFT code, with a search for lower electronic states, 2 runs (99 to 109 atoms): 358 to 790 s each on 16 vCPUs (Intel Xeon).", "optB88-vdW single point on a slab in our DFT code, with a search for lower electronic states, 2 runs (99 to 109 atoms): 145 to 365 s each on 16 vCPUs (Intel Xeon).", "RPBE single point on a slab in our DFT code, with a search for lower electronic states, 2 runs (99 to 109 atoms): 66 to 82 s each on 16 vCPUs (AMD EPYC, Intel Xeon).", "rev-vdW-DF2 force constants of an adsorbate by finite differences in our DFT code, 2 runs (109 atoms): 973 to 2,641 s each on 16 vCPUs (Intel Xeon)."]}